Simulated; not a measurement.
{"formula": "Ti3Cu4Ge4", "space_group": "Immm", "property": "magnetocrystalline anisotropy and orbital moments", "method": {"name": "r²SCAN with spin–orbit coupling, in the projected form, by second variation, summed by tetrahedra", "program": "dft", "known_error": "On 20 ferromagnetic metals in our tests, given their measured structures and orders, it had the measured easy direction for 16 and the anisotropy constant within a factor of two for 10, but another order can reverse its sign. r²SCAN has no unique form for spins that can tilt. On 60 random magnets with small cells, in the DFT code but with smearing, older PAW data and coarser k-meshes, the spin–orbit part in its multicollinear form, which we trust less, differed from the projected form's by a median of 21%, and had the other sign for 6. In the projected form, second variation came within 10% of self-consistent runs for 56 of the 58 of those that had both."}, "notes": ["The anisotropy is for 0 K, and includes the dipolar energy. We haven't tested the orbital moments against measurements.", "An element's sites are numbered as they come in the structure."], "caution": "The crystal's structure or ground state is in some doubt; see the notes after the results.", "values": {"anisotropy_constant_MJ_per_m3": 0.0099, "anisotropy_energy_meV_per_magnetic_atom": 0.0033, "easy_axis": "a", "hard_axis": "b", "direction_is_clear_of_the_k_point_error": true, "spin_magnetisation_T": 0.1, "orbital_moments_μB": {"spins along a": {"Ti1": -0.014, "Ti2": -0.012}, "spins along c": {"Ti1": -0.014, "Ti2": -0.008}}}, "structure": {"cell": {"a": 3.839, "b": 6.533, "c": 12.723}, "sites": [["Ti", "2a", 0, 0, 0], ["Ti", "4j", 0.5, 0, 0.3827], ["Cu", "8l", 0, 0.3038, 0.3249], ["Ge", "4h", 0, 0.2007, 0.5], ["Ge", "4i", 0, 0, 0.2176]], "relaxed_in": "r²SCAN", "starting_structure": "a calculated one from the Alexandria database"}, "ground_state": {"method": "r²SCAN", "program": "dft", "energy_above_hull_meV_per_atom": 68, "magnetic_order": "ferromagnetic"}, "notes_on_the_results": {"notes": ["Spin–orbit coupling is added to the collinear state by second variation. In r²SCAN the spin moments within atomic spheres are Ti1 0.41, Ti2 0.40 μB.", "The easiest direction is a. Spins along c cost 0.0033 meV per magnetic atom more, and along b, the hardest, 0.0074. The barrier between the first two is K = 0.0099 MJ/m³, to within about 0.0033 from the k-points and how they are summed.", "In meV per magnetic atom, the energy along c less that along a is made of +0.0029 from spin–orbit coupling in second variation with smearing, +0.0007 from removing the smearing and −0.0003 from the dipolar fields between the atoms (without a sample's shape). Half the change in each element's spin–orbit energy is Ti +0.0044, Cu −0.0009, Ge −0.0005. That splits what two elements cause together equally between them, and would add up to the first part if second order were exact.", "Orbital moments are means over a site's atoms, projected on orthogonalised (Löwdin) atomic orbitals, in second variation, and positive where parallel to the atom's spin.", "The anisotropy field 2|K|/M would be 0.246 T and the hardness 1.10, but no field, magnetic hardness or energy product is given as a value where μ₀M is under 0.2 T.", "The dipolar part is summed over the spin density of the run without spin–orbit coupling. It leaves out each atom's field on itself, taking an atom to be all the points that lie nearest to it. With touching spheres as the atoms, it would be −0.0004 meV per magnetic atom, in place of −0.0003.", "In its projected form, r²SCAN sees the spin density only along the direction that is being tested, so a tilt of the spins away from that direction has no exchange field.", "The finest k-mesh has 2,400 points. The directions' energies are summed on it by tetrahedra, which have no smearing but converge more slowly with the k-mesh. The density, the spin and orbital moments and the elements' shares have a Gaussian smearing of 0.1 eV. The PAW data and the cutoff, of 495 eV, are the defaults of the DFT code.", "The remaining notes are on the crystal's structure and ground state.", "DFT often gives a metal weak moments that the real one lacks, so this one's may not be real."]}, "run_times": {"this_property": ["r²SCAN single point (11 atoms, 300 k-points, spin-polarised): 22 s on 8 vCPUs (Intel Xeon).", "NumPy and SciPy, dipolar sum over the spin density: 4 s on 8 vCPUs (Intel Xeon).", "r²SCAN single point with force-theorem magnetic anisotropy, continued from the converged state (11 atoms, 300 k-points, 2,400-point k-mesh for the non-self-consistent bands, spin-polarised): 3.0 min on 8 vCPUs (Intel Xeon).", "Together these used 27 vCPU-minutes."]}}